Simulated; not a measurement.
{"formula": "ZnS", "space_group": "P3m1", "property": "refractive index and optical absorption", "method": {"name": "r²SCAN by independent particles, moved to HSE06's gap, without excitons, local fields, phonons or spin–orbit coupling", "program": "dft", "known_error": "In our tests on 54 crystals with direct gaps over 1.2 eV, it missed the refractive index measured below the gap by 3% on average, while Abbe numbers were about a quarter too high, and absorption near the edge was often only half the measured."}, "notes": ["The onsets share the error of HSE06's gap. In our tests on 150 semiconductors to which it gave 1 to 4 eV, HSE06 missed the measured gap by 0.3 eV on average, and was up to about 1 eV too narrow in ionic ones.", "The remaining notes are on the crystal's structure and ground state.", "The gap in r²SCAN is typically 20 to 30% too narrow, by our tests."], "structure": {"cell": {"a": 3.81, "c": 43.599}, "sites": [["Zn", "1a", 0, 0, 0], ["Zn", "1a", 0, 0, 0.1429], ["Zn", "1a", 0, 0, 0.2859], ["Zn", "1a", 0, 0, 0.5001], ["Zn", "1a", 0, 0, 0.7143], ["Zn", "1b", "1/3", "2/3", 0.2144], ["Zn", "1b", "1/3", "2/3", 0.4286], ["Zn", "1b", "1/3", "2/3", 0.5716], ["Zn", "1b", "1/3", "2/3", 0.7857], ["Zn", "1b", "1/3", "2/3", 0.9287], ["Zn", "1c", "2/3", "1/3", 0.0715], ["Zn", "1c", "2/3", "1/3", 0.3573], ["Zn", "1c", "2/3", "1/3", 0.643], ["Zn", "1c", "2/3", "1/3", 0.8572], ["S", "1a", 0, 0, 0.0894], ["S", "1a", 0, 0, 0.2324], ["S", "1a", 0, 0, 0.4465], ["S", "1a", 0, 0, 0.6608], ["S", "1a", 0, 0, 0.9465], ["S", "1b", "1/3", "2/3", 0.1608], ["S", "1b", "1/3", "2/3", 0.3751], ["S", "1b", "1/3", "2/3", 0.5181], ["S", "1b", "1/3", "2/3", 0.7322], ["S", "1b", "1/3", "2/3", 0.8751], ["S", "1c", "2/3", "1/3", 0.0179], ["S", "1c", "2/3", "1/3", 0.3037], ["S", "1c", "2/3", "1/3", 0.5894], ["S", "1c", "2/3", "1/3", 0.8036]], "relaxed_in": "r²SCAN", "starting_structure": "a calculated one from the Materials Project"}, "values": {"refractive_index_at_long_wavelengths": 2.28, "electronic_permittivity": 5.21, "refractive_index_at_589_nm": 2.37, "birefringence_at_long_wavelengths": 0.005, "birefringence_at_589_nm": 0.006, "abbe_number": 20, "onset_of_direct_absorption_at_1_per_μm_eV": 3.42, "onset_above_band_gap_eV": 0.03, "onset_of_direct_absorption_at_10_per_μm_eV": 4.62, "direct_absorption_at_589_nm_per_μm": 0, "efficiency_of_an_ideal_solar_cell_0.5_μm_thick_by_direct_absorption_percent": 1.6}, "measured": ["Measured on ZnS (zincblende, F-43m): electronic permittivity 5.", "Measured on ZnS (phase not stated): electronic permittivity 5.13 (square of refractive index).", "Measured on ZnS (F-43m): electronic permittivity 5.13.", "Measured on ZnS (F-43m): refractive index 2.26 (infrared ATR crystal).", "Measured on ZnS (phase not stated): refractive index 2.35 (visible to near-IR).", "Measured on ZnS (phase not stated): refractive index 2.4 (Ag-activated).", "Measured on ZnS (wurtzite, P63mc): size of the birefringence 0.004 (single crystal, at 1400 nm).", "Measured on ZnS (wurtzite, P63mc): size of the birefringence 0.02."], "ground_state": {"method": "r²SCAN", "program": "dft", "energy_above_hull_meV_per_atom": 0, "magnetic_order": "none"}, "notes_on_the_results": {"notes": ["Every transition is moved up by 0.67 eV, which makes the least direct gap 3.39 eV, as in HSE06. That is also its band gap.", "The transition across r²SCAN's least direct gap, at Γ, is allowed: its Kane energy 2|p|²/m is 11.08 eV, as a mean over polarisations (11 across c and 12 along c). That is summed over the 3 transitions within about 0.03 eV of the lowest.", "The polarisations' onsets lie close together: their spread, from where one reaches 1 per μm to where all do, is 0.02 eV.", "Up to 10 eV, the mean ε₂, smoothed, has peaks of 14 at 7.1 eV and 8.8 at 8.8 eV."]}, "run_times": {"this_property": ["HSE06 single point with band energies (28 atoms, 36 k-points, bands at 1 k-point): 83 s on 16 vCPUs (AMD EPYC).", "r²SCAN single point with independent-particle optics, 2 runs (28 atoms, 64 k-points): 64 s (1 k-point for the optics, 50 empty bands) and 31 min (106 empty bands) on 4 vCPUs (AMD EPYC).", "Together these used 2.5 vCPU-hours."]}}